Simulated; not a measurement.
{"material": "rock-salt MgO with 8 Be for Mg in 16 formula units, in the lowest arrangement found, stress-free", "wanted": "its energy against competing phases", "series": ["rock-salt MgO with n times 1 Be for Mg, in the lowest arrangement found, stress-free: the share changes"], "method": "Plane-wave PAW DFT in VASP 6.6.1 (a patched build, r10), at 0 K and without spin, in a neutral periodic cell, Mg₈Be₈O₁₆. It has a cutoff of 600 eV, mostly the GW potentials, a correction for Pulay stress, and 16 k-points, moved a quarter of a step off Γ. The learned potential PET-MAD relaxed all 40 distinct arrangements of the added and missing atoms. It then searched for distortions from 259 shaken starts, and PBEsol relaxed its lowest 4 minima and went on from the lowest. As each Be can leave its site in many ways, the stress-free cell at first had three searches, of which a later one replaced the first only if PBEsol put it 3 meV per formula unit lower. As the cell repeats, its added Be atoms form an endless network of sites under 4 Å apart. Each functional relaxed the atoms and the lattice itself, and went on downhill wherever a vibration at Γ was unstable, alone or with a strain, whose stiffness was taken from the learned potential. So only distortions with this cell's period were tried. PBEsol then relaxed the cell again from the lowest minimum of at least eight more searches, each four times as long as the first and from another seed. Its lowest may have another arrangement of the atoms, and the other functionals went on from that one. Lower forms may remain. Each other phase has its own search and relaxations, in a cell and on a k-mesh of its own. The wurtzite cell had no test of its vibrations in DFT. HSE06's energies are for the r²SCAN+rVV10 structures, as PBEsol's on a fine k-mesh plus the hybrid's change from it on a coarse one.", "definitions": "A formula unit is that of the undoped host, MgO, with its share of any added or missing atoms. Energies have no zero-point or thermal part, and no surfaces. A cell's framework is the bonds of the cations on Mg's sites, up to 1.3 times each one's mean length. The cell counts as its phase while it keeps most of the ideal framework's bonds, gains few others, and keeps roughly its shape, so it may be tilted, distorted, or rebuilt around a dopant. Coordinations are Hoppe's effective ones. Wurtzite includes its flattened form, in which each atom has five bonds. Other compounds of these elements, which weren't tried, may lie lower.", "known_errors": ["Against measurements, where the first method is judged by marks that were set beforehand.", "Whether (Be,Mg)O films grow as rock salt or as wurtzite, in r²SCAN+rVV10, PBEsol, the LDA and HSE06: it's right in 2, 2, 2 and 2 of 2 (mark 100%). That passes.", "No energy of splitting has a check against measurements.", "In four cases, finer k-meshes moved these energies by up to 1.5 meV per formula unit (6% of that difference), and HSE06's by up to 4 meV (1% of that one).", "A doped cell is one arrangement, and not an average over them. So the arrangement, and the cell's shape, can decide the sign of a change, and of a trend with the share.", "The learned potential slightly favours polar forms. Of the first 135 cells that were searched again from another seed, two ended lower, by 1 and 4 meV per formula unit. "], "doubts": ["Some of these results are doubtful; see the notes after them."], "a_formula_unit_could_split_into": {"rock-salt MgO": 0.5, "wurtzite BeO": 0.5}, "the wurtzite phase's energy over the rock-salt one's, in meV per formula unit": {"r²SCAN+rVV10": -143.6, "PBEsol": -132.2, "LDA": -139.3, "HSE06": -129.8, "methods_agree_on_the_sign": "yes"}, "its energy over the compounds into which it could split, in meV per formula unit": {"r²SCAN+rVV10": 314.1, "PBEsol": 282.0, "LDA": 309.2, "HSE06": 273.8, "methods_agree_on_the_sign": "yes"}, "changes": {"from": "rock-salt MgO, stress-free", "the wurtzite phase's energy over the rock-salt one's, in meV per formula unit": {"r²SCAN+rVV10": -298.9, "PBEsol": -265.0, "LDA": -301.6, "HSE06": -232.5, "methods_agree_on_the_sign": "yes"}}, "each_phase_in_r²SCAN+rVV10": {"rock-salt": {"space_group": "I4_1/a", "a_b_c_A": [4.281, 3.963, 4.281], "volume_per_formula_unit_A3": 18.15, "mean_bond_A_and_coordination": {"Mg": [2.02, 4.7], "Be": [1.653, 4.0]}, "framework's_bonds": {"ideal": 96, "lost": 24, "new": 0}, "largest_shift_from_an_ideal_site_A": 1.45, "HSE06_gap_eV": 6.66}, "wurtzite": {"space_group": "Pca2_1", "a_b_c_A": [3.185, 2.958, 4.381], "volume_per_formula_unit_A3": 17.39, "mean_bond_A_and_coordination": {"Mg": [2.024, 4.5], "Be": [1.641, 3.9]}, "framework's_bonds": {"ideal": 64, "lost": 0, "new": 8}, "largest_shift_from_an_ideal_site_A": 0.34, "HSE06_gap_eV": 6.27}, "rock-salt MgO": {"space_group": "Fm-3m", "a_b_c_A": [4.187, 4.187, 4.187], "volume_per_formula_unit_A3": 18.35, "mean_bond_A_and_coordination": {"Mg": [2.093, 6.0]}, "framework's_bonds": {"ideal": 48, "lost": 0, "new": 0}, "largest_shift_from_an_ideal_site_A": 0.0, "HSE06_gap_eV": 6.66}, "wurtzite BeO": {"space_group": "P6_3mc", "a_b_c_A": [2.691, 2.691, 4.37], "volume_per_formula_unit_A3": 13.7, "mean_bond_A_and_coordination": {"Be": [1.645, 4.0]}, "framework's_bonds": {"ideal": 16, "lost": 0, "new": 0}, "largest_shift_from_an_ideal_site_A": 0.03, "HSE06_gap_eV": 9.6}}, "notes_on_the_results": {"doubts": ["From some starts the learned potential relaxed the rock-salt cell into another structure, which it put about 142 meV per formula unit lower, so that cell is probably only metastable.", "The rock-salt cell is far from the ideal phase, since no element of its cations has a mean coordination of over 4.7."]}, "run_times": ["a search with the learned potential PET-MAD, 5 runs (8 to 32 atoms): 26 to 318 s each on 16 vCPUs (AMD EPYC, Intel Xeon).", "a search with the learned potential PET-MAD, 26 runs (32 atoms): 247 to 479 s each on 32 vCPUs (AMD EPYC, Intel Xeon).", "PBEsol relaxation in VASP, 29 runs (32 atoms): 34 to 1,205 s each on 32 vCPUs (AMD EPYC, Intel Xeon).", "PBEsol forces on displaced atoms in VASP, 16 runs (32 atoms): 349 to 749 s each on 32 vCPUs (AMD EPYC).", "r²SCAN+rVV10 relaxation in VASP, 3 runs (32 atoms): 216 to 565 s each on 32 vCPUs (AMD EPYC, Intel Xeon).", "PBEsol permittivity and Born charges by perturbation theory in VASP, 4 runs (32 atoms): 295 to 376 s each on 32 vCPUs (AMD EPYC, Intel Xeon).", "r²SCAN+rVV10 forces on displaced atoms in VASP, 12 runs (32 atoms): 296 to 578 s each on 32 vCPUs (AMD EPYC, Intel Xeon).", "r²SCAN+rVV10 relaxation under constant forces in VASP, 3 runs (32 atoms): 419 to 997 s each on 32 vCPUs (AMD EPYC, Intel Xeon).", "PBEsol relaxation under constant forces in VASP, 3 runs (32 atoms): 86 to 135 s each on 32 vCPUs (AMD EPYC).", "LDA relaxation in VASP, 3 runs (32 atoms): 36 to 125 s each on 32 vCPUs (AMD EPYC, Intel Xeon).", "LDA forces on displaced atoms in VASP, 6 runs (32 atoms): 83 to 362 s each on 32 vCPUs (AMD EPYC).", "LDA permittivity and Born charges by perturbation theory in VASP, 2 runs (32 atoms): 272 to 303 s each on 32 vCPUs (AMD EPYC, Intel Xeon).", "LDA relaxation under constant forces in VASP, 3 runs (32 atoms): 69 to 132 s each on 32 vCPUs (AMD EPYC, Intel Xeon).", "r²SCAN+rVV10 levels on a fine mesh in VASP (32 atoms): 255 s on 32 vCPUs (AMD EPYC).", "PBEsol levels on a fine mesh in VASP, 3 runs (32 atoms): 70 to 109 s each on 32 vCPUs (AMD EPYC, Intel Xeon).", "LDA levels on a fine mesh in VASP (32 atoms): 70 s on 32 vCPUs (Intel Xeon).", "HSE06 single point in VASP, 4 runs (8 to 32 atoms): 30 to 574 s each on 32 vCPUs (AMD EPYC).", "dielectric-dependent hybrid single point in VASP (32 atoms): 432 s on 32 vCPUs (AMD EPYC).", "a relaxation with the learned potential PET-MAD (32 atoms): 30 s on 8 vCPUs (Intel Xeon).", "PBEsol relaxation in VASP, 4 runs (8 to 16 atoms): 9 to 29 s each on 16 vCPUs (AMD EPYC, Intel Xeon).", "PBEsol forces on displaced atoms in VASP (16 atoms): 86 s on 16 vCPUs (AMD EPYC).", "r²SCAN+rVV10 relaxation in VASP, 2 runs (8 to 16 atoms): 57 to 439 s each on 16 vCPUs (AMD EPYC, Intel Xeon).", "PBEsol permittivity and Born charges by perturbation theory in VASP (16 atoms): 111 s on 16 vCPUs (Intel Xeon).", "r²SCAN+rVV10 forces on displaced atoms in VASP (16 atoms): 383 s on 16 vCPUs (AMD EPYC).", "LDA relaxation in VASP, 2 runs (8 to 16 atoms): 5 to 36 s each on 16 vCPUs (Intel Xeon).", "LDA forces on displaced atoms in VASP (16 atoms): 42 s on 16 vCPUs (AMD EPYC).", "PBEsol levels on a fine mesh in VASP, 2 runs (8 to 16 atoms): 25 to 38 s each on 16 vCPUs (AMD EPYC, Intel Xeon)."]}